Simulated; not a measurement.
{"formula": "CuCl", "space_group": "F-43m", "property": "the elastic constants, and the bulk, shear and Young's moduli, in a hybrid", "method": {"name": "small strains in a hybrid, starting from the crystal as relaxed in PBE0", "program": "dft", "run_in": "PBE0", "as_run": ["The DFT code strained the relaxed crystal in PBE0. Its stresses are corrected for a coarse k-mesh by runs of r²SCAN."], "in_general": "The crystal is strained slightly along each independent direction, in the hybrid that relaxed it and its own magnetic order. Each cell's atoms are relaxed on a coarse k-mesh, and r²SCAN's change of stress on a fine one corrects for that, except in a magnetic or correlated insulator, or where a strain nearly closes r²SCAN's gap. The moduli are Hill's means at 0 K. The DFT code relaxes the crystal and each strained cell's atoms, and gives the stresses. Our own scripts combine them and fit the constants."}, "notes": ["The DFT code strained the relaxed crystal in PBE0. Its stresses are corrected for a coarse k-mesh by runs of r²SCAN."], "structure": {"cell": {"a": 5.441}, "sites": [["Cu", "4a", 0, 0, 0], ["Cl", "4c", 0.25, 0.25, 0.25]], "relaxed_in": "PBE0", "starting_structure": "a measured one from the Crystallography Open Database"}, "values": {"bulk_modulus_in_GPa": 47, "shear_modulus_in_GPa": 11, "Young's_modulus_in_GPa": 31}, "notes_on_the_results": {"notes": ["Elastic constants in GPa (atoms relaxed under strains of about 1%): C₁₁ = 54.9, C₁₂ = 42.7, C₄₄ = 16.8.", "A polycrystal, by Hill's mean: bulk modulus 46.7 GPa, shear modulus 11.2 GPa, Young's modulus 31.2 GPa, Poisson's ratio 0.39.", "Held at the hybrid's lattice and not its own, and with its atoms relaxed, r²SCAN gives a bulk modulus of 44.6 GPa and a shear modulus of 11.4 GPa."]}, "run_times": {"this_calculation": ["r²SCAN relaxation in a fixed cell for the elastic constants, 3 runs (2 atoms, 11×11×11 k-mesh): from 3 s (1 step) to 22 s (3 steps) on 4 vCPUs, summing to 39 s.", "PBE0 relaxation in a fixed cell for the elastic constants, 2 runs (2 atoms, 6×6×6 k-mesh, 3 steps): 19 to 49 s each on 16 vCPUs.", "r²SCAN single point for the elastic constants, 4 runs (2 atoms): from 1 s (6×6×6 k-mesh) to 4 s (11×11×11 k-mesh) on 4 vCPUs, summing to 11 s.", "Together these used 21 vCPU-minutes."]}}